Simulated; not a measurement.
{"property": "binding energies and charge levels of a defect pair", "host": "monoclinic HfO₂", "formula": "HfO2", "space_group": "P2_1/c", "defect": "C on a site of O next to Lu on a site of Hf", "symbol": "C_O–Lu_Hf", "method": "The defects' values and the gaps are calculated by DFT, and not measured. The main ones are the hybrid HSE06's, with PBE0's and r²SCAN's beside them where those were obtained. The program is the DFT code, a plane-wave PAW code, at 420 eV, with one mean-value k-point in each supercell. In every functional the cell is held at r²SCAN's lattice, and the host's sites and the distances between them are r²SCAN's. At each charge r²SCAN relaxed many starts in the small cell (sites, bonds made or broken, spins and random moves), and the best of those in the main cell. HSE06 then relaxed the best few at the charges that might be stable, with further starts where a carrier might settle on one atom. PBE0, whose gap is wider, relaxed HSE06's lowest states again. Charged cells have Kumagai and Oba's correction (Phys. Rev. B 89, 195205), by our own code, with the static permittivity. Band edges are the perfect crystal's in the same functional, a hybrid's from a coarse mesh plus r²SCAN's change to a fine one, and they aren't shifted to the measured gap. As a check of the size, r²SCAN's lowest structures were relaxed again in the large cell. There is no spin–orbit coupling, dispersion term or vibrational energy. Each run's spin is collinear and fixed. Open shells with no net spin were tried only on dangling bonds in a covalent crystal, or where some moments had turned over by themselves. Holes on separate anions were mostly tried only with parallel spins, so their net spin is undecided.", "known_error": "Against 60 measured levels of pairs, most of them in Si and none a deep one in an oxide, this method's HSE06 missed by 0.09 eV on average and by at most 0.42, so close levels or spins may be in the wrong order, and 14 of the 60 came out metastable or at or beyond a band's edge. Against 18 measured binding energies HSE06 missed by 0.21 eV on average and by at most 0.74, nearly always binding too strongly. Other functionals' values weren't checked against measurements. Levels in wide-gap oxides and nitrides are probably less sure, since they move with the share of exact exchange. The large cell moved about 95% of r²SCAN's levels and bindings by 0.09 eV or less, though it tends to move a layered host's further. Searching 61 defects again, with three times the random moves, found a lower state in HSE06 for 5 of them, by 0.2 to 0.5 eV, and at 7 of 183 stable charges.", "definitions": "The two parts are nearest neighbours of their kinds of site, and an interstitial lies beside its partner or on an atom beside it. A binding energy is the separate parts' energy less the pair's, so it's positive where they attract. At a fixed charge the parts share it in the cheapest way that their counted states allow, which may leave a hole (h⁺) or an electron (e⁻) to the crystal. At a given Fermi level each has its own stable charge, and electrons come and go at that level. A neutral defect is the lowest of its neutral state and its charged ones with their carriers given to the crystal, at the band's edge or self-trapped. Each charge has the lowest sites, shape and spin that were found for it, so a level may join states on unlike sites. Levels are thermodynamic. Stable charges, structures and unlabelled values are HSE06's. A level at or just beyond an edge is of a localised state, and may lie inside the real gap, above all where HSE06's is too narrow. Another functional's values are for the same charges, from its own valence band, and may lie outside its own gap. They're left out where no such state was obtained in it, or its lowest isn't counted. A state isn't counted if a carrier has over 30% of its weight spread on the far half of the atoms, so shallow, hydrogen-like levels are missing, and such a donor or acceptor shows as charged across the gap. Nor is one in which the host breaks down at an extreme charge, by joining its anions with more holes than the parts bring or by further atoms leaving their sites, though most that have a milder charge's shape do count, as do most pairs with v_O at +2. Such states weren't searched in full. A state's energy is its cell's less the perfect cell's, with its electrons exchanged at the valence band's top and no reservoir for its atoms. Its nearest atoms are in Å from its middle. An atom's moment is the spin in its share of the cell, which can be a neighbour's dangling bond's. A small v is a vacancy.", "notes_with_values_in_HSE06_unless_they_name_another_method": ["Some of these results are doubtful; see the notes after them."], "band_gap_eV": {"HSE06": 5.69, "PBE0": 6.45, "r2SCAN": 4.59}, "binding_energies": {"at_fixed_charge": [{"reaction": "C_O(+6) + Lu_Hf(-1) → C_O–Lu_Hf(+5)", "binding_eV": {"HSE06": 1.51, "PBE0": 1.52, "r2SCAN": 1.48, "r2SCAN_in_the_large_cell": 1.5}}, {"reaction": "C_O(+4) + Lu_Hf(-1) → C_O–Lu_Hf(+3)", "binding_eV": {"HSE06": 1.09, "PBE0": 1.09, "r2SCAN": 1.08, "r2SCAN_in_the_large_cell": 1.05}}, {"reaction": "C_O(+3) + Lu_Hf(-1) → C_O–Lu_Hf(+2)", "binding_eV": {"HSE06": 1.07, "PBE0": 1.08, "r2SCAN": 1.04, "r2SCAN_in_the_large_cell": 1.03}}, {"reaction": "C_O(+1) + Lu_Hf(-1) → C_O–Lu_Hf(0)", "binding_eV": {"HSE06": 0.53, "PBE0": 0.53, "r2SCAN": 0.51, "r2SCAN_in_the_large_cell": 0.51}}, {"reaction": "C_O(-2) + Lu_Hf(-1) → C_O–Lu_Hf(-3)", "binding_eV": {"HSE06": -0.88, "PBE0": -0.88, "r2SCAN": -0.85, "r2SCAN_in_the_large_cell": -0.86}}], "by_fermi_level_in_HSE06": [{"fermi_level": "the host's own trapped hole's", "reaction": "C_O(+6) + Lu_Hf(+1) + 2 e⁻ → C_O–Lu_Hf(+5)", "doubt": "Undecided, since in HSE06 it would move by -0.8 eV with the rearranged states that aren't counted.", "binding_eV": {"HSE06": 1.0}}, {"fermi_level": "mid-gap", "reaction": "C_O(+3) + Lu_Hf(-1) → C_O–Lu_Hf(+2)", "binding_eV": {"HSE06": 1.07}}, {"fermi_level": "the conduction band's bottom", "reaction": "C_O(-2) + Lu_Hf(-1) → C_O–Lu_Hf(-3)", "binding_eV": {"HSE06": -0.88}}], "between_neutral_defects_in_HSE06": {"binding_eV": {"HSE06": 3.13}, "with_their_carriers_in_the_crystal": []}, "further_apart_in_r2SCAN": {"charge": -3, "about": "Some pairings beyond nearest neighbours, on the nearest pair's kinds of site, each relaxed once at its spin, with no search. A negative energy means that it's bound more strongly.", "pairings": [{"sites_apart_Å": 3.84, "energy_above_the_nearest_pair_eV": {"r2SCAN": -0.51}}, {"sites_apart_Å": 4.02, "energy_above_the_nearest_pair_eV": {"r2SCAN": -0.47}}, {"sites_apart_Å": 4.24, "energy_above_the_nearest_pair_eV": {"r2SCAN": -0.46}}, {"sites_apart_Å": 4.36, "energy_above_the_nearest_pair_eV": {"r2SCAN": -0.51}}, {"sites_apart_Å": 4.45, "energy_above_the_nearest_pair_eV": {"r2SCAN": -0.46}}, {"sites_apart_Å": 4.49, "energy_above_the_nearest_pair_eV": {"r2SCAN": -0.34}}, {"sites_apart_Å": 4.6, "energy_above_the_nearest_pair_eV": {"r2SCAN": -0.47}}, {"sites_apart_Å": 4.92, "energy_above_the_nearest_pair_eV": {"r2SCAN": -0.55}}]}}, "stable_charges_in_HSE06": [5, 3, 2, 0, -3], "charge_transition_levels": [{"transition": "(+5/+3)", "above_valence_band_eV": {"HSE06": 2.28, "PBE0": 2.65, "r2SCAN": 1.46, "r2SCAN_in_the_large_cell": 1.49}, "below_conduction_band_in_HSE06_eV": 3.41}, {"transition": "(+3/+2)", "above_valence_band_eV": {"HSE06": 2.63, "PBE0": 3.01, "r2SCAN": 1.78, "r2SCAN_in_the_large_cell": 1.78}, "below_conduction_band_in_HSE06_eV": 3.05}, {"transition": "(+2/0)", "above_valence_band_eV": {"HSE06": 3.14, "PBE0": 3.52, "r2SCAN": 2.32, "r2SCAN_in_the_large_cell": 2.31}, "below_conduction_band_in_HSE06_eV": 2.55}, {"transition": "(0/-3)", "above_valence_band_eV": {"HSE06": 3.44, "PBE0": 3.83, "r2SCAN": 2.64, "r2SCAN_in_the_large_cell": 2.66}, "below_conduction_band_in_HSE06_eV": 2.25}], "levels_of_metastable_charges_between": [{"transition": "(+5/+4)", "above_valence_band_eV": {"HSE06": 2.84, "r2SCAN": 2.03}, "below_conduction_band_in_HSE06_eV": 2.85}, {"transition": "(+4/+3)", "above_valence_band_eV": {"HSE06": 1.71, "r2SCAN": 0.9}, "below_conduction_band_in_HSE06_eV": 3.97}, {"transition": "(+2/+1)", "above_valence_band_eV": {"HSE06": 3.28, "r2SCAN": 2.43}, "below_conduction_band_in_HSE06_eV": 2.41}, {"transition": "(+1/0)", "above_valence_band_eV": {"HSE06": 2.99, "r2SCAN": 2.22}, "below_conduction_band_in_HSE06_eV": 2.69}, {"transition": "(0/-1)", "above_valence_band_eV": {"HSE06": 3.46, "PBE0": 3.86, "r2SCAN": 2.75, "r2SCAN_in_the_large_cell": 2.76}, "below_conduction_band_in_HSE06_eV": 2.22}, {"transition": "(-1/-2)", "above_valence_band_eV": {"HSE06": 3.44, "PBE0": 3.82, "r2SCAN": 2.48, "r2SCAN_in_the_large_cell": 2.51}, "below_conduction_band_in_HSE06_eV": 2.24}, {"transition": "(-2/-3)", "above_valence_band_eV": {"HSE06": 3.41, "PBE0": 3.81, "r2SCAN": 2.68, "r2SCAN_in_the_large_cell": 2.7}, "below_conduction_band_in_HSE06_eV": 2.28}], "parts_alone": {"C_O": {"stable_charges_in_HSE06": [6, 4, 3, 1, -2], "charge_transition_levels": [{"transition": "(+6/+4)", "above_valence_band_eV": {"HSE06": 2.06, "PBE0": 2.44, "r2SCAN": 1.26, "r2SCAN_in_the_large_cell": 1.26}, "below_conduction_band_in_HSE06_eV": 3.62}, {"transition": "(+4/+3)", "above_valence_band_eV": {"HSE06": 2.62, "PBE0": 3.0, "r2SCAN": 1.74, "r2SCAN_in_the_large_cell": 1.76}, "below_conduction_band_in_HSE06_eV": 3.07}, {"transition": "(+3/+1)", "above_valence_band_eV": {"HSE06": 2.87, "PBE0": 3.25, "r2SCAN": 2.06, "r2SCAN_in_the_large_cell": 2.05}, "below_conduction_band_in_HSE06_eV": 2.82}, {"transition": "(+1/-2)", "above_valence_band_eV": {"HSE06": 2.97, "PBE0": 3.36, "r2SCAN": 2.19, "r2SCAN_in_the_large_cell": 2.2}, "below_conduction_band_in_HSE06_eV": 2.72}], "levels_of_metastable_charges_between": [{"transition": "(+6/+5)", "above_valence_band_eV": {"HSE06": 2.76, "r2SCAN": 1.94}, "below_conduction_band_in_HSE06_eV": 2.93}, {"transition": "(+5/+4)", "above_valence_band_eV": {"HSE06": 1.36, "r2SCAN": 0.58}, "below_conduction_band_in_HSE06_eV": 4.32}, {"transition": "(+3/+2)", "above_valence_band_eV": {"HSE06": 2.95, "PBE0": 3.33, "r2SCAN": 2.12, "r2SCAN_in_the_large_cell": 2.11}, "below_conduction_band_in_HSE06_eV": 2.74}, {"transition": "(+2/+1)", "above_valence_band_eV": {"HSE06": 2.79, "PBE0": 3.17, "r2SCAN": 1.99, "r2SCAN_in_the_large_cell": 1.99}, "below_conduction_band_in_HSE06_eV": 2.9}, {"transition": "(+1/0)", "above_valence_band_eV": {"HSE06": 3.08, "PBE0": 3.48, "r2SCAN": 2.31, "r2SCAN_in_the_large_cell": 2.32}, "below_conduction_band_in_HSE06_eV": 2.61}, {"transition": "(0/-1)", "above_valence_band_eV": {"HSE06": 2.87, "PBE0": 3.24, "r2SCAN": 1.99, "r2SCAN_in_the_large_cell": 2.0}, "below_conduction_band_in_HSE06_eV": 2.82}, {"transition": "(-1/-2)", "above_valence_band_eV": {"HSE06": 2.96, "PBE0": 3.36, "r2SCAN": 2.26, "r2SCAN_in_the_large_cell": 2.28}, "below_conduction_band_in_HSE06_eV": 2.73}]}, "Lu_Hf": {"stable_charges_in_HSE06": [1, 0, -1], "charge_transition_levels": [{"transition": "(+1/0)", "above_valence_band_eV": {"HSE06": 0.24, "PBE0": 0.62}, "below_conduction_band_in_HSE06_eV": 5.45}, {"transition": "(0/-1)", "above_valence_band_eV": {"HSE06": 0.49, "PBE0": 0.87}, "below_conduction_band_in_HSE06_eV": 5.2}]}}, "states": [{"method": "HSE06", "charge": 5, "stable_for_fermi_levels_eV": [0.0, 2.28], "net_spin_μB": 0, "structure": "One O lies between the sites, with 1 C at 1.27 Å, 5 O at 2.18 to 2.78 Å and 3 Hf at 2.36 to 2.82 Å. One C lies between the sites, with 3 O at 1.27 to 1.28 Å, 2 Hf at 2.52 to 2.76 Å and 1 Lu at 2.80 Å. One Lu lies 0.35 Å from a 7-fold site of Hf, with 6 O at 2.09 to 2.25 Å and 1 C at 2.80 Å. A 3-fold site of O is empty, 1.97 Å from the O, 2.44 Å from the C and 2.30 Å from the Lu. A 3-fold site of O is empty, 1.12 Å from the O, 2.21 Å from the C and 3.97 Å from the Lu. The two empty sites are 2.79 Å apart.", "energy_eV": {"HSE06": 1299.115}, "of_which_Kumagai_Oba_correction_eV": 2.214, "nearest_atoms": ["O 0.55 -0.27 -0.58", "C 0.24 0.95 -0.74", "Lu -1.77 0.75 1.20", "O 0.00 1.74 0.22", "O 0.18 1.41 -1.93", "O -3.16 1.97 2.17", "O -2.63 -0.81 2.36", "O -0.64 1.48 2.88", "O 2.25 -0.68 2.14", "O -2.18 -0.73 -0.35", "Hf -1.20 -2.27 -1.53", "O -2.54 1.93 -0.55", "Hf 1.60 -2.00 0.64", "Hf 1.04 0.50 3.41", "Hf 2.27 0.35 -2.09", "O -0.25 -2.66 0.33", "O 3.01 -0.77 -0.44", "O 1.11 -0.40 -3.58", "O 2.58 1.81 -0.57", "O 0.21 -3.58 -2.22", "O -0.16 -1.07 3.90", "Hf -1.16 3.18 -1.56", "O -1.63 -0.75 -2.90", "O 2.53 -3.35 -0.54", "O 2.08 1.96 2.08"], "next_state_found": {"method": "HSE06", "higher_by_eV": {"HSE06": 0.04}, "net_spin_μB": 0, "structure": "One O lies between the sites, with 1 C at 1.26 Å, 1 Hf at 2.12 Å, 4 O at 2.20 to 2.73 Å and 1 Lu at 2.70 Å. One C lies between the sites, with 3 O at 1.26 to 1.28 Å and 1 Hf at 2.52 Å. One Lu lies on a 7-fold site of Hf, with 7 O at 2.13 to 2.70 Å. A 3-fold site of O is empty, 1.19 Å from the O, 2.11 Å from the C and 2.13 Å from the Lu. A 3-fold site of O is empty, 1.79 Å from the O, 2.34 Å from the C and 3.93 Å from the Lu. The two empty sites are 2.83 Å apart."}}, {"method": "HSE06", "charge": 4, "stable_for_fermi_levels_eV": null, "net_spin_μB": 1, "structure": "One C lies between the sites, with 3 O at 1.35 to 1.36 Å, 2 Hf at 2.58 to 2.63 Å and 1 Lu at 2.60 Å. One Lu lies on a 7-fold site of Hf, with 6 O at 2.12 to 2.23 Å and 1 C at 2.60 Å. A 3-fold site of O is empty, 2.51 Å from the C and 2.27 Å from the Lu. Those two atoms are 2.60 Å apart. Its largest moments, in μB, are 0.57 on C, 0.10 on O, 0.10 on O and 0.10 on O.", "energy_eV": {"HSE06": 1301.953}, "of_which_Kumagai_Oba_correction_eV": 1.367}, {"method": "HSE06", "charge": 3, "stable_for_fermi_levels_eV": [2.28, 2.63], "net_spin_μB": 0, "structure": "One C lies between the sites, with 2 O at 1.30 to 1.31 Å and 2 Hf at 2.40 to 2.64 Å. One Lu lies on a 7-fold site of Hf, with 6 O at 2.11 to 2.28 Å. A 3-fold site of O is empty, 4.45 Å from the C and 2.25 Å from the Lu. Those two atoms are 3.11 Å apart.", "energy_eV": {"HSE06": 1303.665}, "of_which_Kumagai_Oba_correction_eV": 0.696, "nearest_atoms": ["C -2.37 -0.43 -0.44", "Lu 0.55 -0.63 0.62", "O -2.72 -1.33 0.42", "O -3.06 0.67 -0.26", "O -0.05 0.76 -0.98", "O 2.48 -1.45 0.76", "O -0.06 -2.03 -0.93", "O 1.46 0.33 2.36", "O -0.69 -2.06 1.74", "O -1.03 0.70 1.58", "Hf 3.77 2.23 0.13", "Hf 1.10 1.81 -2.25", "Hf -1.17 -0.88 -2.46", "O 2.80 2.73 -1.66", "O -2.85 0.26 -2.83", "O -2.30 -2.52 -1.90", "Hf -4.79 -0.48 0.62", "O 2.35 3.50 0.84", "O 2.26 0.24 -2.76", "Hf -1.38 2.22 0.12", "O 4.20 0.70 1.50", "Hf -1.53 -3.22 0.00", "O 0.05 3.33 -0.91", "O 4.60 0.61 -1.09"], "next_state_found": {"method": "HSE06", "higher_by_eV": {"HSE06": 0.05}, "net_spin_μB": 0, "structure": "One Lu lies on a 7-fold site of Hf, with 6 O at 2.11 to 2.31 Å and 1 C at 2.66 Å. One C lies between the sites, with 2 O at 1.29 to 1.30 Å, 3 Hf at 2.50 to 2.82 Å and 1 Lu at 2.66 Å. A 3-fold site of O is empty, 2.24 Å from the Lu and 1.19 Å from the C. Those two atoms are 2.66 Å apart. Of the host's other atoms, these have drawn apart: Hf–O from 2.14 to 3.05 Å."}}, {"method": "HSE06", "charge": 2, "stable_for_fermi_levels_eV": [2.63, 3.14], "net_spin_μB": 1, "structure": "One Lu lies on a 7-fold site of Hf, with 6 O at 2.12 to 2.27 Å and 1 C at 2.65 Å. One C lies between the sites, with 2 O at 1.36 to 1.41 Å, 2 Hf at 2.29 to 2.49 Å and 1 Lu at 2.65 Å. A 3-fold site of O is empty, 2.21 Å from the Lu and 1.07 Å from the C. Those two atoms are 2.65 Å apart. Of the host's other atoms, these have drawn apart: Hf–O from 2.14 to 3.14 Å. Its largest moments, in μB, are 0.53 on C, 0.12 on O and 0.10 on Hf.", "energy_eV": {"HSE06": 1306.298}, "of_which_Kumagai_Oba_correction_eV": 0.295, "nearest_atoms": ["Lu -0.70 0.81 -1.17", "C 0.60 -0.86 0.43", "O 0.59 -1.04 -0.92", "O 0.79 -2.03 1.18", "O 1.17 1.73 -0.82", "O -1.36 2.22 -2.64", "Hf 1.95 1.16 1.01", "O -1.77 2.29 0.06", "Hf -1.34 -1.49 1.48", "O -1.63 -0.41 -2.81", "O -2.24 -0.43 -0.09", "O 3.04 -0.44 -0.18", "O -0.32 -0.75 3.18", "O 0.60 2.50 1.74", "O 2.51 -0.31 2.44", "Hf 2.40 -1.96 -1.56"], "next_state_found": {"method": "HSE06", "higher_by_eV": {"HSE06": 0.25}, "net_spin_μB": 1, "structure": "One C lies between the sites, with 2 O at 1.38 to 1.41 Å, 1 Hf at 2.26 Å and 1 Lu at 2.52 Å. One Lu lies on a 7-fold site of Hf, with 6 O at 2.13 to 2.35 Å and 1 C at 2.52 Å. A 3-fold site of O is empty, 1.14 Å from the C and 2.14 Å from the Lu. Those two atoms are 2.52 Å apart. Its largest moments, in μB, are 0.60 on C and 0.12 on O."}}, {"method": "HSE06", "charge": 1, "stable_for_fermi_levels_eV": null, "net_spin_μB": 0, "structure": "One Lu lies on a 7-fold site of Hf, with 6 O at 2.13 to 2.26 Å and 1 C at 2.58 Å. One C lies 0.94 Å from a 3-fold site of O, with 2 O at 1.47 to 1.52 Å, 2 Hf at 2.21 to 2.33 Å and 1 Lu at 2.58 Å. Those two atoms are 2.58 Å apart. Of the host's other atoms, these have drawn apart: Hf–O from 2.14 to 3.11 Å.", "energy_eV": {"HSE06": 1309.579}, "of_which_Kumagai_Oba_correction_eV": 0.058}, {"method": "HSE06", "charge": 0, "stable_for_fermi_levels_eV": [3.14, 3.44], "net_spin_μB": 1, "structure": "One C lies 0.81 Å from a 3-fold site of O, with 1 O at 1.46 Å and 2 Hf at 2.14 to 2.22 Å. One Lu lies on a 7-fold site of Hf, with 6 O at 2.14 to 2.33 Å. Those two atoms are 2.87 Å apart. Its largest moments, in μB, are 0.71 on C.", "energy_eV": {"HSE06": 1312.572}, "of_which_Kumagai_Oba_correction_eV": 0, "nearest_atoms": ["C 0.37 -0.33 1.35", "Lu -0.37 0.33 -1.35", "O 0.21 -0.85 2.70", "O 1.47 1.35 -0.96", "O 0.83 -1.30 -2.04", "Hf -0.96 -2.01 1.20", "O -1.04 1.81 -2.81", "Hf 2.23 0.79 0.89", "O -1.96 -0.91 -0.33", "O -1.48 1.90 -0.12", "O -1.52 -0.79 -3.03", "O 2.88 -0.75 2.23", "O 0.89 -2.99 1.54", "O 1.01 2.34 1.52", "O -2.36 -0.78 2.30"], "next_state_found": {"method": "HSE06", "higher_by_eV": {"HSE06": 0.18}, "net_spin_μB": 1, "structure": "One C lies between the sites, with 1 O at 1.43 Å, 2 Hf at 2.23 to 2.62 Å and 1 Lu at 2.44 Å. One Lu lies on a 7-fold site of Hf, with 6 O at 2.14 to 2.29 Å and 1 C at 2.44 Å. A 3-fold site of O is empty, 1.07 Å from the C and 2.02 Å from the Lu. Those two atoms are 2.44 Å apart. Its largest moments, in μB, are 0.66 on C and 0.11 on O."}}, {"method": "HSE06", "charge": -1, "stable_for_fermi_levels_eV": null, "net_spin_μB": 0, "structure": "One C lies 0.57 Å from a 4-fold site of O, with 1 O at 1.60 Å, 3 Hf at 2.08 to 2.28 Å and 1 Lu at 2.42 Å. One Lu lies on a 7-fold site of Hf, with 6 O at 2.16 to 2.35 Å and 1 C at 2.42 Å. Those two atoms are 2.42 Å apart.", "energy_eV": {"HSE06": 1316.037}, "of_which_Kumagai_Oba_correction_eV": 0.117}, {"method": "HSE06", "charge": -2, "stable_for_fermi_levels_eV": null, "net_spin_μB": 1, "structure": "One C lies on a 4-fold site of O, with 3 Hf at 2.13 to 2.22 Å, 1 Lu at 2.28 Å and 2 O at 2.63 to 2.65 Å. One Lu lies on a 7-fold site of Hf, with 6 O at 2.15 to 2.37 Å and 1 C at 2.28 Å. Those two atoms are 2.28 Å apart. Its largest moments, in μB, are 0.71 on C.", "energy_eV": {"HSE06": 1319.48}, "of_which_Kumagai_Oba_correction_eV": 0.404}, {"method": "HSE06", "charge": -3, "stable_for_fermi_levels_eV": [3.44, 5.69], "net_spin_μB": 0, "structure": "One Lu lies on a 7-fold site of Hf, with 6 O at 2.16 to 2.36 Å and 1 C at 2.25 Å. One C lies on a 4-fold site of O, with 3 Hf at 2.05 to 2.11 Å, 1 Lu at 2.25 Å and 2 O at 2.62 to 2.66 Å. Those two atoms are 2.25 Å apart.", "energy_eV": {"HSE06": 1322.888}, "of_which_Kumagai_Oba_correction_eV": 0.879, "nearest_atoms": ["Lu 0.55 -0.78 -0.59", "C -0.55 0.78 0.59", "Hf 0.10 2.14 1.98", "Hf -2.02 -0.34 1.53", "Hf -1.60 1.73 -0.98", "O 2.44 0.23 -0.32", "O 1.76 -2.45 -1.35", "O -0.10 0.68 -2.16", "O 1.40 -1.58 1.35", "O -1.07 -2.07 0.45", "O -0.62 -1.93 -2.29", "O -2.96 0.31 -0.31", "O -1.04 3.39 0.35", "O -0.96 0.65 3.31"], "next_state_found": {"method": "HSE06", "higher_by_eV": {"HSE06": 0.07}, "net_spin_μB": 0, "structure": "One C lies on a 4-fold site of O, with 3 Hf at 2.07 to 2.08 Å and 1 Lu at 2.28 Å. One Lu lies on a 7-fold site of Hf, with 6 O at 2.16 to 2.33 Å and 1 C at 2.28 Å. Those two atoms are 2.28 Å apart."}}], "search": {"charges_tried": [-5, -4, -3, -2, -1, 0, 1, 2, 3, 4, 5, 6, 7], "r2SCAN_relaxations_in_the_small_cell": 785, "r2SCAN_relaxations_in_the_main_cell": 74, "HSE06_relaxations": 43}, "host_crystal": {"lattice": "relaxed in r²SCAN", "primitive_cell_Å": ["5.1140 0.0000 -0.0063", "0.0000 5.1815 0.0000", "-0.8642 0.0000 5.2243"], "atoms_Å": ["Hf 0.8923 0.2168 1.5230", "Hf 3.3574 4.9648 3.6950", "Hf 3.7896 2.8075 1.0828", "Hf 0.4602 2.3740 4.1351", "O -0.1845 3.8465 2.7241", "O 4.4343 1.3350 2.4938", "O 4.0022 1.2557 5.1060", "O 0.2476 3.9258 0.1120", "O 1.6318 0.8613 3.4243", "O 2.6180 4.3202 1.7937", "O 2.1859 3.4521 4.4058", "O 2.0639 1.7294 0.8121"], "static_permittivity_in_r2SCAN_xx_yy_zz": [19.8, 18.3, 15.0], "supercells": {"small": {"atoms": 96, "nearest_image_Å": 10.6}, "main": {"atoms": 144, "nearest_image_Å": 12.4, "matrix": [[-1, 2, -1], [1, 2, 1], [2, -1, -1]], "k_point": [0.23, -0.23, -0.208]}, "large": {"atoms": 288, "nearest_image_Å": 15.9}}}, "notes_on_the_results": {"notes_with_values_in_HSE06_unless_they_name_another_method": ["C_O–Lu_Hf(+5) has more of the host's atoms off their sites than at -3, so its further carriers may be held by the rearranged host as much as by the defect.", "C_O–Lu_Hf(+5) fits a point charge poorly, so its correction may be off by 0.2 eV, by a rough estimate.", "C_O(+6) has more of the host's atoms off their sites than at -2, so its further carriers may be held by the rearranged host as much as by the defect.", "C_O(+6) has a charge correction of 3.3 eV, so its energy is less sure.", "C_O(+6) fits a point charge poorly, so its correction may be off by 0.2 eV, by a rough estimate.", "Lu_Hf(+2) has a state in which atoms of the host have joined or left their sites to take the further holes, which isn't counted. It would lie under the less positive charges for a Fermi level below 0.54 eV.", "In HSE06 the host traps a hole by itself, 0.10 eV from the band's edge, so a further one that a defect holds no more than 0.05 eV deeper isn't counted."]}, "run_times": ["search of many r²SCAN relaxations, four at a time, in the small cell, 16 runs (96 atoms): 1,822 to 6,654 s each on 16 vCPUs (AMD EPYC, Intel Xeon).", "r²SCAN relaxation, in the main cell, 83 runs: 79 to 650 s each on 8 vCPUs (AMD EPYC, Intel Xeon).", "HSE06 band edges, in the primitive cell (12 atoms): 17 s on 32 vCPUs (AMD EPYC).", "r²SCAN band edges, in the primitive cell, 2 runs (12 atoms): 8 to 42 s each on 32 vCPUs (AMD EPYC).", "HSE06 relaxation, in the main cell, 44 runs: 7 to 23 s each on one H100.", "r²SCAN relaxation, in the large cell: 94 s on 32 vCPUs (AMD EPYC).", "r²SCAN relaxation, in the large cell, 7 runs: 8 to 15 s each on one H100.", "PBE0 relaxation, in the main cell, 8 runs: 7 to 17 s each on one H100.", "PBE0 band edges, in the primitive cell (12 atoms): 15 s on 32 vCPUs (AMD EPYC)."]}